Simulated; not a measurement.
{"title": "Selective deposition: Hf(OtBu)₄ [tetrakis(tert-butoxo)hafnium] on a layer of the inhibitor SiMe₃(NMe₂) [(dimethylamino)trimethylsilane] on amorphous HfO₂ with 6.7 OH per nm²", "layer": {"each_molecule_binds_by": "SiMe₃(NMe₂) + H* → SiC₃H₉* + C₂H₇N", "note": "The layer is taken as given here, whether or not it would form and last at a process's temperature."}, "notation": "A star marks what is bound to the surface, and an inhibitor's group is written as its formula in square brackets.", "series": [{"series": "Selective deposition: Hf(OtBu)₄ [tetrakis(tert-butoxo)hafnium] on a layer of SiMe₃(NMe₂) [(dimethylamino)trimethylsilane] on each surface", "what_changes": "the surface"}, {"series": "Selective deposition: each precursor on a layer of SiMe₃(NMe₂) [(dimethylamino)trimethylsilane] on amorphous HfO₂ with 6.7 OH per nm²", "what_changes": "the precursor"}, {"series": "Selective deposition: Hf(OtBu)₄ [tetrakis(tert-butoxo)hafnium] on a layer of each inhibitor on amorphous HfO₂ with 6.7 OH per nm²", "what_changes": "the inhibitor"}], "method": {"slab": "The slab was cut from a glass that the learned potential PET-MAD-S 1.6 quenched from the melt, and that r²SCAN+rVV10 relaxed to zero stress. Its lower part is held, and carries three split water molecules. That potential placed the water, and annealed the slab, and r²SCAN+rVV10 then chose among several forms. Learned potentials proposed the layer's packing. For this record DFT relaxed all but the 49 held atoms of the slab's 141 (Hf₂₈Si₃C₉H₃₈O₆₃), in a periodic cell of 11.05 by 10.82 Å at 92° (1.19 nm²) that is 35 Å high. Those atoms and that height are the full layer's.", "dft": "Plane-wave PAW DFT, with a cutoff of 540 eV (around which the plane waves fade out), the Γ point alone, Gaussian smearing of 0.01 eV and a dipole correction. Each gas is one molecule in a box, at the same cutoff. Structures were converged on r²SCAN+rVV10's own forces, to 0.05 eV/Å, or at worst 0.1, unless a doubt says otherwise, by our optimiser, in which a learned potential only chooses the next point. Each energy is then a single point with a search for lower electronic states, magnetic ones included. The values in HSE06-D3(BJ), optB88-vdW, rev-vdW-DF2 and ωB97M-V are such single points on r²SCAN+rVV10's structures, and not those methods' own minima or saddles.", "search": "The structures were proposed by the potential PET-MAD (PET-MAD-S 1.6, learned from r²SCAN without spin), with D3(BJ) added. For binding, the whole precursor was dropped on the layer from up to 28 starts, and the lowest were briefly annealed with the layer. A reaction's own start counts as bound too, unless the potential's way in to it has a hump that would hinder it. A lower start behind such a hump is noted, or listed as a reaction if it binds by over 1.8 eV. Each search's energies count from the lowest, in DFT, of a few forms of the layer alone, among them any lower one that it had itself made. These reactions were searched, unless a note says otherwise: the sort that is fastest on the clean face and up to two others, at the roomiest places that the layer leaves, and the likeliest of a few sorts of attack on the inhibitor. For each, the precursor was lowered into the layer from up to 28 starts, held with its bonds half made, and annealed. The lowest structures were climbed to saddles, or scanned along those bonds. Where the top was low, the precursor was also drawn back out by stages, to look for a higher point on its way in. DFT then converged the best path's top and its products, but didn't follow the path between them. A saddle has a negative curvature in DFT along the reacting bonds, and may have soft unstable motions besides. Where none was reached, the top is a structure that springs held, without the springs' energy, which can lie above or below the true saddle. Where the way in has a top too, the values are for the one whose free energy at 500 K is estimated to be higher, and each rate takes whichever is higher by its own method and temperature. A second learned potential also annealed some of the best structures, and its structure is used where DFT found that clearly lower. A lower pose or path, or another reaction altogether, may exist.", "states": "All of these are r²SCAN+rVV10's, unless a key names another method. An atom's number is its place in the cell, and a bonded neighbour is any atom within about 1.3 times the sum of the covalent radii, which at a saddle can be a mere contact. Energies count from the surface before the step, with any arriving gas far away. A slab's gap and edges are those of the whole thin slab at its k-points, surface states and underside included, so they aren't the material's own. The dipole is the whole cell's, and is positive where its positive end is on top. The room above a site is the mean distance to the inhibitors' nearest heavy atom from points 1.5, 3 and 4.5 Å above it, each counted up to 6 Å. Positions are those of the precursor and the atoms that hold it, with the vacuum along +z.", "rates": "Rates are by transition-state theory, from each named method's energies on r²SCAN+rVV10's structures, with a value for each temperature. The spread is the range of the methods' logarithms. rev-vdW-DF2 and optB88-vdW are close kin, so their agreement shows little. Gases are ideal, with their translation, rigid rotation, symmetry number and spin. Calculated vibrations are r²SCAN+rVV10's harmonic ones, of the whole molecule and of the surface's light atoms that it engages. A small imaginary one counts as real, and any under 50 cm⁻¹ is raised to that. Estimated vibrations come from a rule of ours, which turns a gas's rigid motions into soft vibrations and is fitted to calculated ones, so their prefactors are only typical ones. On 919 calculated states, most of them outside that fit, it misses the free energy's thermal part by 12% on average (about 13-fold in a rate at 280 °C), and by far more with bulky ligands, so it's shifted to match a like calculated state where there is one. For a bulky precursor that is bonded or reacting on an insulator's layer, that shift instead comes from fits of ours to how tightly its structure is held, made on about 4,000 calculated states. With each face left out in turn, they miss those states' thermal part by 5% on average (about threefold in a rate at 250 °C). They're less sure in the most crowded states, and at a top that is no saddle. Every site is taken to cover 0.2 nm², to match the calculated one, to ignore its neighbours and to trap each molecule that strikes it while it's empty. Desorption follows from that by detailed balance. “At once” marks a constant over kT/h, about 10¹³ s⁻¹, where this theory fails and no spread is given. A reaction's rate is how fast an unreacted site is converted for good, if that were its only reaction. A product can fall back until its by-product leaves, or until a further step uses it up, which is assumed to take a second. Only the time that a site spends unreacted is counted, so a rate can exceed that step's. The rate includes the wait for a molecule, so it can't exceed the collisions, and methods that all reach that limit may still differ on the barrier. Tunnelling, other conformers and a weakly bound molecule's free gliding are left out, so the spread isn't the whole error. These are single steps on an ideal face, and not rates of growth."}, "known_errors": ["This method's transition states missed our check against measurements: r²SCAN+rVV10 put 18 of 19, mostly of small molecules on silicon and metals, lower against the gas than experiments do, and was off by 0.38 eV on average (76% of their mean size, or 3.7 decades in a rate at 250 °C), and rev-vdW-DF2 by 0.30 eV (59%). A second check judged r²SCAN+rVV10's mean errors by pass marks that we fixed beforehand. Its measurements are mostly of small molecules, and its desorptions mostly of weakly bound ones, near 200 K. The 55 free-energy barriers to desorption from metals were 22% off, mostly too high, which passes, but is no better than guessing one value for all (rev-vdW-DF2 was 30% off, mostly too low, and misses). Without Au and Ag r²SCAN+rVV10's error is 32%, which would miss. The 31 on bare oxides and graphite were 18% off, which passes (rev-vdW-DF2 was 29% off, and misses). The 20 prefactors of desorption were 1.5 decades off, mostly too high, which only just passes, but is no better than guessing one value for all. The 16 free-energy barriers to a first reaction on metals were 26% off, mostly too low, which misses (rev-vdW-DF2 was 26% off, mostly too low, and misses). The 14 free-energy barriers to a layer's decomposition on metals were 51% off, mostly too high, which misses, and is no better than guessing one value for all (rev-vdW-DF2 was 50% off, and misses). The worst was four times too high, in a perfect layer that left its fragments no free site, and 3 more layers gave no value. The 10 chances that a precursor reacts at a collision were 4.2 decades off, too high in 8, which misses, and is no better than guessing one value for all (rev-vdW-DF2 was 4.0 decades off, too high in 8, and misses). About half of those references are our estimates from the dose that saturates a face, whereas the calculation is for its best site. The 12 chances that H₂ or CH₄ reacts at a collision with a metal were 1.6 decades off, too high in 12, which passes (rev-vdW-DF2 was 1.0 decades off, too high in 10, and passes). The 43 full layers' densities were 27% off, which misses. On metals the outcome was right for 42 of 43 molecules that react on heating, and 18 of 27 that leave whole, which misses. Another 5 of its slowest cases hadn't ended. No rate was checked for a precursor of Mo, Ru or Hf, on a native oxide, or for any precursor on a layer.", "The layer is one packing in a small periodic cell, on an ideal slab, and a missing molecule repeats in every cell. A real layer has a range of gaps, and boundaries and dirt, and can spread aside to make room. A co-reactant can also change it, as by hydrolysing a silane's remaining ligands. So these numbers don't say whether a real film grows. No barrier in a layer has been checked against a measurement.", "Forty cases on layers were searched again, from another seed and with twice the effort. In r²SCAN+rVV10, 76 bound states moved by 0.06 eV on average (5% of the binding), and three were lower by 0.2 to 0.9 eV. 126 reactions' tops moved by 0.15 eV (13% of their mean distance from the gas's level): 12 were lower by 0.2 to 1.3 eV, and 14 higher by 0.2 to 1.0. So the fastest rate at 250 °C moved over a hundredfold on 17 of 75 faces. Both searches share their potentials and their rules for sites, and can miss the same path.", "Outside the rates, energies are electronic ones, extrapolated to no smearing, with no zero-point, thermal or entropy terms and no spin–orbit coupling. They hold for this slab and coverage, and the slab's size wasn't varied for this case.", "These are calculated steps on ideal slabs, and no forecast of whether or where a film grows, even where the methods agree. A rule that we built on such steps called 22 of 50 published cases of selective deposition rightly (44%), where always saying “no selectivity” gets 25."], "doubts": ["This is one patch of 1.2 nm² of one glass, whose sites differ from each other and from other patches'."], "on_the_full_layer": {"the_layer_alone": {"room_above_the_roomiest_site_Å": 3.7, "gap_eV": {"r²SCAN+rVV10": 4.37, "HSE06-D3(BJ)": 5.39}, "band_edges_from_the_vacuum_eV": {"r²SCAN+rVV10": {"highest_filled": -5.53, "lowest_empty": -1.16}, "HSE06-D3(BJ)": {"highest_filled": -6.22, "lowest_empty": -0.83}}, "dipole_e_Å": 0.61}, "binding": {"doubts": ["Some of these results are doubtful; see the notes after them."], "value": {"quantity": "adsorption energy of the whole precursor, which is negative where it binds", "eV": {"r²SCAN+rVV10": -0.98, "HSE06-D3(BJ)": -1.09, "optB88-vdW": -1.4, "rev-vdW-DF2": -0.83, "ωB97M-V": -1.14}, "agreement": "The slab's 5 methods with dispersion agree on the sign, and span 0.57 eV, or 58% of r²SCAN+rVV10's value."}, "held_by": "no bond or hydrogen bond, going by distances", "shortest_distances_Å": {"its H to an inhibitor's H": 2.13}, "height_of_its_Hf_above_the_undisturbed_layer's_highest_heavy_atom_Å": 1.6, "bader_charge_of_the_bound_molecule_e": 0.0, "notes_on_the_results": {"doubts": ["The bound precursor comes within 2.7 Å of its periodic image, so its energy includes that contact."]}}, "reactions": [{"sort": "exchange of its OtBu with the face's O–H", "equation": "O–H* + Hf(OtBu)₄ → O–Hf(OtBu)₃* + tBuOH", "outcome": "DFT converged a saddle. The top of the way in is no saddle, but a structure with the precursor's bonds to the surface held as at the start of the learned potential's path, which was the highest point on its way in.", "doubts": ["Some of these results are doubtful; see the notes after them."], "values": [{"quantity": "energy of the saddle, from the layer and the gas apart", "eV": {"r²SCAN+rVV10": 0.51, "HSE06-D3(BJ)": 0.54, "optB88-vdW": 0.02, "rev-vdW-DF2": 0.75, "ωB97M-V": 0.34}, "agreement": "The slab's 5 methods with dispersion agree on the sign, and span 0.73 eV, or 143% of r²SCAN+rVV10's value."}, {"quantity": "barrier, from the bound precursor to the saddle", "eV": {"r²SCAN+rVV10": 1.49, "HSE06-D3(BJ)": 1.63, "optB88-vdW": 1.42, "rev-vdW-DF2": 1.58, "ωB97M-V": 1.48}, "agreement": "The slab's 5 methods with dispersion span 0.21 eV, or 14% of r²SCAN+rVV10's value."}, {"quantity": "that top less the same reaction's on the clean face, each from its own reactants apart, in its own cell and at its own best site, which needn't be the same one", "eV": {"r²SCAN+rVV10": 2.59, "HSE06-D3(BJ)": 2.67, "optB88-vdW": 2.07, "rev-vdW-DF2": 2.25, "ωB97M-V": 2.46}, "agreement": "The slab's 5 methods with dispersion agree on the sign, and span 0.60 eV, or 23% of r²SCAN+rVV10's value."}, {"quantity": "reaction energy with all the products on the surface, from the layer and the gas apart", "eV": {"r²SCAN+rVV10": 0.14, "HSE06-D3(BJ)": 0.16, "optB88-vdW": -0.36, "rev-vdW-DF2": 0.41, "ωB97M-V": -0.14}, "agreement": "The slab's 5 methods with dispersion disagree on the sign, and span 0.77 eV, or 550% of r²SCAN+rVV10's value."}, {"quantity": "reaction energy with its last product in the gas, from the layer and the gas apart", "eV": {"r²SCAN+rVV10": 0.69, "HSE06-D3(BJ)": 0.56, "optB88-vdW": 0.28, "rev-vdW-DF2": 0.74, "ωB97M-V": 0.53}, "agreement": "The slab's 5 methods with dispersion agree on the sign, and span 0.46 eV, or 67% of r²SCAN+rVV10's value."}], "states": [{"state": "the top of the way in", "energy_eV": 0.43, "height_of_its_Hf_above_the_undisturbed_layer's_highest_heavy_atom_Å": 0.6, "other_changes_among_the_surface's_own_bonds": "Hf79–O81 and Hf84–O94 parted"}, {"state": "the reaction's top", "energy_eV": 0.51, "lengths_Å": {"H95–O161": 1.23, "Hf142–O94": 2.18, "O94–H95": 1.2, "Hf142–O161": 2.17}, "height_of_its_Hf_above_the_undisturbed_layer's_highest_heavy_atom_Å": 0.2, "other_changes_among_the_surface's_own_bonds": "Hf79–O81 and Hf84–O94 parted", "bonded_neighbours_Å": {"O94": "H95 1.20, Hf55 2.00, Hf142 2.18", "H95": "O94 1.20, O161 1.23, Hf142 2.20", "Hf142": "O189 1.94, O147 1.94, O175 1.97, O161 2.17, O94 2.18, H95 2.20", "O161": "H95 1.23, C158 1.43, Hf142 2.17"}, "bader_charges_e": {"O94": -1.32, "H95": 0.61, "Hf142": 2.68, "O161": -1.26}, "gap_eV": {"r²SCAN+rVV10": 3.96, "HSE06-D3(BJ)": 5.1}, "dipole_e_Å": 0.14}, {"state": "the products on the surface", "energy_eV": 0.14, "lengths_Å": {"H95–O161": 0.97, "Hf142–O94": 2.02, "O94–H95": 2.2, "Hf142–O161": 2.43}, "height_of_its_Hf_above_the_undisturbed_layer's_highest_heavy_atom_Å": 0.1, "other_changes_among_the_surface's_own_bonds": "Hf79–O81 and Hf84–O94 parted", "bonded_neighbours_Å": {"O94": "Hf55 1.95, Hf142 2.02", "H95": "O161 0.97", "Hf142": "O147 1.93, O175 1.95, O189 1.97, O94 2.02, O161 2.43", "O161": "H95 0.97, C158 1.47, Hf142 2.43"}, "bader_charges_e": {"O94": -1.31, "H95": 0.59, "Hf142": 2.67, "O161": -1.16}, "gap_eV": {"r²SCAN+rVV10": 4.09, "HSE06-D3(BJ)": 5.24}, "dipole_e_Å": 0.24}, {"state": "the surface without what leaves", "energy_eV": 0.69, "lengths_Å": {"Hf142–O94": 1.95}, "height_of_its_Hf_above_the_undisturbed_layer's_highest_heavy_atom_Å": 0.0, "other_changes_among_the_surface's_own_bonds": "Hf79–O81 and Hf84–O94 parted", "bonded_neighbours_Å": {"O94": "Hf142 1.95, Hf55 1.97", "Hf142": "O189 1.91, O175 1.93, O147 1.95, O94 1.95"}, "bader_charges_e": {"O94": -1.3, "Hf142": 2.63}, "gap_eV": {"r²SCAN+rVV10": 4.36, "HSE06-D3(BJ)": 5.47}, "dipole_e_Å": 0.35}], "positions_Å": {"the reaction's top": "Hf55 4.25 4.94 17.68; O94 3.27 5.11 19.41; H95 2.46 5.99 19.46; Hf142 3.01 5.50 21.54; C143 3.42 8.82 22.87; C144 4.53 7.80 23.09; C145 4.44 7.22 24.50; C146 5.89 8.44 22.87; O147 4.37 6.73 22.15; H148 3.51 9.65 23.57; H149 3.49 9.22 21.85; H150 2.45 8.35 23.00; H151 3.47 6.73 24.64; H152 4.54 8.01 25.25; H153 5.23 6.48 24.66; H154 6.68 7.70 22.99; H155 6.05 9.24 23.60; H156 5.95 8.87 21.87; C157 0.07 7.09 18.62; C158 1.00 7.74 19.64; C159 0.19 8.44 20.72; C160 1.91 8.77 18.97; O161 1.81 6.72 20.21; H162 -0.62 6.41 19.13; H163 -0.52 7.83 18.08; H164 0.65 6.50 17.91; H165 -0.41 9.24 20.29; H166 -0.48 7.74 21.22; H167 0.86 8.88 21.46; H168 2.53 9.24 19.73; H169 2.56 8.29 18.24; H170 1.30 9.52 18.47; C171 4.90 1.75 22.72; C172 3.78 2.75 23.03; C173 2.45 2.01 23.13; C174 4.11 3.48 24.33; O175 3.69 3.71 21.98; H176 4.95 1.00 23.51; H177 4.70 1.23 21.77; H178 5.86 2.26 22.65; H179 2.29 1.39 22.25; H180 1.63 2.73 23.20; H181 2.42 1.37 24.01; H182 4.19 2.77 25.16; H183 5.07 4.00 24.22; H184 3.34 4.21 24.56; C185 0.67 4.81 24.99; C186 0.49 5.63 23.71; C187 0.18 7.07 24.11; C188 -0.64 5.05 22.86; O189 1.68 5.60 22.95; H190 -0.25 4.84 25.58; H191 0.89 3.77 24.76; H192 1.48 5.22 25.59; H193 -0.74 7.12 24.70; H194 0.06 7.71 23.24; H195 1.00 7.47 24.72; H196 -1.61 5.14 23.35; H197 -0.45 3.99 22.65; H198 -0.68 5.57 21.90"}, "notes_on_the_results": {"doubts": ["Its saddle wasn't followed down to the reactants and the products.", "The search drew one of the face's own O atoms 2.2 Å up, and the energies include that. No barrier to that was calculated.", "The search drew one of the face's own O atoms 2.3 Å up in the products, and the energies include that. No barrier to that was calculated."]}}, {"sort": "an attack across the Si–O bond that anchors the inhibitor", "equation": "O–[C₃H₉Si]* + Hf(OtBu)₄ → O–Hf(OtBu)₃* + [C₃H₉Si]OtBu"}], "not_searched": ["The clean face's reaction Hf(OtBu)₄ → Hf(OtBu)₃* + OtBu* wasn't searched here."], "rates": {"celsius": [150, 250, 350], "gas_pressure_Pa": 10, "log10_collisions_with_a_site_per_second": [4.1, 4.0, 4.0], "the_whole_molecule": {"vibrations": "estimated", "entropy_of_adsorption_J_per_mol_K_at_250_C_and_1_bar": -249, "desorption": {"log10_prefactor_per_second_at_250_C": 20.8, "arrhenius_activation_energy_eV_at_250_C": {"r²SCAN+rVV10": 0.86, "optB88-vdW": 1.29, "HSE06-D3(BJ)": 0.98, "ωB97M-V": 1.03}, "log10_rate_constant_per_second": {"r²SCAN+rVV10": [10.5, 12.5, "at once"], "rev-vdW-DF2": [12.2, "at once", "at once"], "optB88-vdW": [5.5, 8.4, 10.4], "HSE06-D3(BJ)": [9.2, 11.4, 12.9], "ωB97M-V": [8.5, 10.9, 12.5], "spread": [6.7, null, null]}}, "log10_share_of_sites_taken_if_it_did_not_react": {"r²SCAN+rVV10": [-6.4, -8.5, -9.8], "rev-vdW-DF2": [-8.2, -9.9, -11.0], "optB88-vdW": [-1.4, -4.4, -6.4], "HSE06-D3(BJ)": [-5.1, -7.4, -8.9], "ωB97M-V": [-4.4, -6.9, -8.5], "spread": [6.8, 5.5, 4.6]}}, "reactions": [{"equation": "O–H* + Hf(OtBu)₄ → O–Hf(OtBu)₃* + tBuOH", "vibrations": "calculated and estimated", "over_its_transition_state_from_the_bound_molecule": {"log10_prefactor_per_second_at_250_C": 10.4, "arrhenius_activation_energy_eV_at_250_C": {"r²SCAN+rVV10": 1.38, "rev-vdW-DF2": 1.47, "optB88-vdW": 1.31, "HSE06-D3(BJ)": 1.52, "ωB97M-V": 1.38}, "log10_rate_constant_per_second": {"r²SCAN+rVV10": [-6.0, -2.9, -0.8], "rev-vdW-DF2": [-7.1, -3.8, -1.5], "optB88-vdW": [-5.2, -2.2, -0.2], "HSE06-D3(BJ)": [-7.7, -4.3, -1.9], "ωB97M-V": [-6.0, -2.9, -0.7], "spread": [2.5, 2.1, 1.7]}}, "log10_reverse_rate_constant_per_second": {"r²SCAN+rVV10": [10.3, 10.8, 11.2], "rev-vdW-DF2": [10.6, 11.1, 11.4], "optB88-vdW": [10.1, 10.7, 11.1], "HSE06-D3(BJ)": [10.1, 10.7, 11.1], "ωB97M-V": [8.9, 9.7, 10.3], "spread": [1.7, 1.4, 1.1]}, "desorption_of_its_by_product": "at once", "log10_chance_that_a_colliding_molecule_reacts_before_it_leaves": {"r²SCAN+rVV10": [-16.6, -15.4, -14.6], "rev-vdW-DF2": [-19.4, -17.7, -16.5], "optB88-vdW": [-10.7, -10.7, -10.6], "HSE06-D3(BJ)": [-16.9, -15.7, -14.8], "ωB97M-V": [-14.5, -13.7, -13.2], "spread": [8.7, 7.0, 5.9]}, "log10_rate_per_site_per_second_if_it_were_the_only_reaction": {"r²SCAN+rVV10": [-12.5, -11.4, -10.6], "rev-vdW-DF2": [-15.3, -13.7, -12.5], "optB88-vdW": [-6.7, -6.7, -6.6], "HSE06-D3(BJ)": [-12.8, -11.7, -10.8], "ωB97M-V": [-10.4, -9.7, -9.2], "spread": [8.6, 7.0, 5.9]}}, {"equation": "O–[C₃H₉Si]* + Hf(OtBu)₄ → O–Hf(OtBu)₃* + [C₃H₉Si]OtBu, where the inhibitor's group is in square brackets", "vibrations": "estimated", "over_its_transition_state_from_the_bound_molecule": {"log10_prefactor_per_second_at_250_C": 9.4, "log10_rate_constant_per_second": {"r²SCAN+rVV10": [-15.1, -10.4, -7.2], "rev-vdW-DF2": [-17.0, -12.0, -8.5], "optB88-vdW": [-15.1, -10.4, -7.2], "HSE06-D3(BJ)": [-17.7, -12.5, -9.0], "ωB97M-V": [-12.6, -8.4, -5.5], "spread": [5.1, 4.1, 3.5]}}, "log10_rate_per_site_per_second_if_it_were_the_only_reaction": {"r²SCAN+rVV10": [-21.5, -18.9, -17.1], "rev-vdW-DF2": [-25.2, -21.8, -19.5], "optB88-vdW": [-16.5, -14.8, -13.6], "HSE06-D3(BJ)": [-22.8, -19.9, -17.9], "ωB97M-V": [-17.0, -15.2, -14.0], "spread": [8.7, 7.0, 5.9]}}]}}, "on_the_layer_with_one_molecule_missing": {"the_layer_alone": {"room_above_the_roomiest_site_Å": 4.4, "gap_eV": {"r²SCAN+rVV10": 4.33, "HSE06-D3(BJ)": 5.29}, "band_edges_from_the_vacuum_eV": {"r²SCAN+rVV10": {"highest_filled": -5.56, "lowest_empty": -1.23}, "HSE06-D3(BJ)": {"highest_filled": -6.25, "lowest_empty": -0.97}}, "dipole_e_Å": 0.58}, "binding": {"doubts": ["Some of these results are doubtful; see the notes after them."], "value": {"quantity": "adsorption energy of the whole precursor, which is negative where it binds", "eV": {"r²SCAN+rVV10": -1.26, "HSE06-D3(BJ)": -1.46, "optB88-vdW": -1.69, "rev-vdW-DF2": -1.1, "ωB97M-V": -1.43}, "agreement": "The slab's 5 methods with dispersion agree on the sign, and span 0.59 eV, or 47% of r²SCAN+rVV10's value."}, "held_by": "no bond or hydrogen bond, going by distances", "shortest_distances_Å": {"its H to the face's Hf": 3.2}, "height_of_its_Hf_above_the_undisturbed_layer's_highest_heavy_atom_Å": 0.6, "bader_charge_of_the_bound_molecule_e": 0.0, "notes_on_the_results": {"doubts": ["The bound precursor comes within 2.7 Å of its periodic image, so its energy includes that contact."]}}, "reactions": [{"sort": "exchange of its OtBu with the face's O–H", "equation": "O–H* + Hf(OtBu)₄ → O–Hf(OtBu)₃* + tBuOH"}, {"sort": "an attack across the Si–O bond that anchors the inhibitor", "equation": "O–[C₃H₉Si]* + Hf(OtBu)₄ → O–Hf(OtBu)₃* + [C₃H₉Si]OtBu"}], "not_searched": ["The clean face's reaction Hf(OtBu)₄ → Hf(OtBu)₃* + OtBu* wasn't searched here."], "rates": {"celsius": [150, 250, 350], "gas_pressure_Pa": 10, "log10_collisions_with_a_site_per_second": [4.1, 4.0, 4.0], "the_whole_molecule": {"vibrations": "estimated", "entropy_of_adsorption_J_per_mol_K_at_250_C_and_1_bar": -249, "desorption": {"log10_prefactor_per_second_at_250_C": 20.8, "arrhenius_activation_energy_eV_at_250_C": {"r²SCAN+rVV10": 1.15, "rev-vdW-DF2": 0.98, "optB88-vdW": 1.58, "HSE06-D3(BJ)": 1.34, "ωB97M-V": 1.31}, "log10_rate_constant_per_second": {"r²SCAN+rVV10": [7.1, 9.8, 11.5], "rev-vdW-DF2": [9.1, 11.4, 12.9], "optB88-vdW": [2.0, 5.6, 8.1], "HSE06-D3(BJ)": [4.8, 7.9, 9.9], "ωB97M-V": [5.2, 8.2, 10.2], "spread": [7.1, 5.8, 4.8]}}, "log10_share_of_sites_taken_if_it_did_not_react": {"r²SCAN+rVV10": [-3.0, -5.7, -7.5], "rev-vdW-DF2": [-5.0, -7.3, -8.9], "optB88-vdW": [0.0, -1.6, -4.1], "HSE06-D3(BJ)": [-0.8, -3.9, -6.0], "ωB97M-V": [-1.1, -4.1, -6.2], "spread": [5.0, 5.7, 4.8]}}, "reactions": [{"equation": "O–H* + Hf(OtBu)₄ → O–Hf(OtBu)₃* + tBuOH"}, {"equation": "O–[C₃H₉Si]* + Hf(OtBu)₄ → O–Hf(OtBu)₃* + [C₃H₉Si]OtBu, where the inhibitor's group is in square brackets", "vibrations": "calculated and estimated", "over_its_transition_state_from_the_bound_molecule": {"log10_prefactor_per_second_at_250_C": 8.9, "log10_rate_constant_per_second": {"r²SCAN+rVV10": [-13.5, -9.2, -6.3], "rev-vdW-DF2": [-15.1, -10.5, -7.4], "optB88-vdW": [-14.5, -10.0, -7.0], "HSE06-D3(BJ)": [-16.2, -11.4, -8.2], "ωB97M-V": [-12.6, -8.5, -5.7], "spread": [3.6, 2.9, 2.5]}}, "log10_rate_per_site_per_second_if_it_were_the_only_reaction": {"r²SCAN+rVV10": [-16.5, -14.9, -13.8], "rev-vdW-DF2": [-20.1, -17.8, -16.3], "optB88-vdW": [-14.5, -11.7, -11.1], "HSE06-D3(BJ)": [-17.0, -15.3, -14.1], "ωB97M-V": [-13.7, -12.6, -11.9], "spread": [6.4, 6.1, 5.2]}}]}}, "run_times": ["annealing of the layer with the learned potential PET-MAD and D3(BJ), 2 runs (129 to 141 atoms): 707 to 1,006 s each on 16 vCPUs (AMD EPYC).", "search for the precursor's poses on the layer with the learned potential PET-MAD and D3(BJ), 2 runs (186 to 198 atoms): 983 to 1,205 s each on 16 vCPUs (AMD EPYC, Intel Xeon).", "search for the precursor's reaction in the layer with the learned potential PET-MAD and D3(BJ), 4 runs (186 to 198 atoms): 4,206 to 5,013 s each on 16 vCPUs (Intel Xeon).", "r²SCAN+rVV10 relaxation of a molecule in the DFT code, with the learned potential PET-MAD choosing the steps (57 atoms): 172 s on 16 vCPUs (AMD EPYC).", "r²SCAN+rVV10 single point of a molecule in the DFT code, with a search for lower electronic states (57 atoms): 72 s on 16 vCPUs (AMD EPYC).", "r²SCAN+rVV10 relaxation, with the learned potential PET-MAD choosing the steps, 20 runs (129 to 198 atoms): 34 to 284 s each on 16 vCPUs (AMD EPYC, Intel Xeon).", "anneals by molecular dynamics, and relaxations with a learned potential, and not DFT, 6 runs (186 to 198 atoms): 75 to 231 s each on one shared H100.", "r²SCAN+rVV10 single point, with a search for lower electronic states, 18 runs (129 to 198 atoms): 109 to 941 s each on 16 vCPUs (AMD EPYC, Intel Xeon).", "r²SCAN+rVV10 search for a saddle in the DFT code, with the learned potential PET-MAD choosing the steps, 7 runs (186 to 198 atoms): 92 to 902 s each on 16 vCPUs (AMD EPYC, Intel Xeon).", "r²SCAN+rVV10 held relaxation, with the learned potential PET-MAD choosing the steps (198 atoms): 84 s on 16 vCPUs (AMD EPYC).", "r²SCAN+rVV10 relaxation of a molecule in the DFT code, with the learned potential PET-MAD choosing the steps, 3 runs (15 to 27 atoms): 19 to 160 s each on 8 vCPUs (AMD EPYC, Intel Xeon).", "r²SCAN+rVV10 single point of a molecule in the DFT code, with a search for lower electronic states, 3 runs (15 to 27 atoms): 23 to 170 s each on 8 vCPUs (AMD EPYC, Intel Xeon).", "rev-vdW-DF2 single point, with a search for lower electronic states, 3 runs (129 to 141 atoms): 81 to 157 s each on 16 vCPUs (AMD EPYC, Intel Xeon).", "optB88-vdW single point, with a search for lower electronic states, 3 runs (129 to 141 atoms): 81 to 118 s each on 16 vCPUs (AMD EPYC, Intel Xeon).", "HSE06-D3(BJ) single point, with a search for lower electronic states, 2 runs (129 to 141 atoms): 20 to 23 s each on one H200.", "ωB97M-V single point, with a search for lower electronic states (141 atoms): 45 s on one H200.", "rev-vdW-DF2 single point of a molecule in the DFT code, with a search for lower electronic states (57 atoms): 38 s on 16 vCPUs (AMD EPYC).", "optB88-vdW single point of a molecule in the DFT code, with a search for lower electronic states (57 atoms): 37 s on 16 vCPUs (AMD EPYC).", "HSE06-D3(BJ) single point of a molecule in the DFT code, with a search for lower electronic states (57 atoms): 13 s on one H200.", "ωB97M-V single point of a molecule in the DFT code, with a search for lower electronic states (57 atoms): 29 s on one H200.", "rev-vdW-DF2 single point of a molecule in the DFT code, with a search for lower electronic states, 3 runs (15 to 27 atoms): 16 to 142 s each on 8 vCPUs (AMD EPYC, Intel Xeon).", "optB88-vdW single point of a molecule in the DFT code, with a search for lower electronic states, 3 runs (15 to 27 atoms): 22 to 155 s each on 8 vCPUs (AMD EPYC, Intel Xeon).", "HSE06-D3(BJ) single point of a molecule in the DFT code, with a search for lower electronic states (15 atoms): 22 s on 8 vCPUs (AMD EPYC).", "ωB97M-V single point of a molecule in the DFT code, with a search for lower electronic states (15 atoms): 65 s on 8 vCPUs (AMD EPYC).", "HSE06-D3(BJ) single point of a molecule in the DFT code, with a search for lower electronic states, 2 runs (27 atoms): 65 to 114 s each on 16 vCPUs (Intel Xeon).", "ωB97M-V single point of a molecule in the DFT code, with a search for lower electronic states, 2 runs (27 atoms): 63 to 227 s each on 16 vCPUs (AMD EPYC, Intel Xeon).", "rev-vdW-DF2 single points on 8 structures in the DFT code, with a search for lower electronic states (198 atoms): 1,891 s on 16 vCPUs (Intel Xeon).", "optB88-vdW single points on 8 structures in the DFT code, with a search for lower electronic states (198 atoms): 981 s on 16 vCPUs (Intel Xeon).", "HSE06-D3(BJ) single points on 8 structures in the DFT code, with a search for lower electronic states (198 atoms): 5,766 s on 16 vCPUs (AMD EPYC).", "a run of the DFT code that needed more memory (198 atoms): 1,345 s on 16 vCPUs (Intel Xeon).", "ωB97M-V single points on 8 structures in the DFT code, with a search for lower electronic states (198 atoms): 12,094 s on 32 vCPUs (AMD EPYC).", "r²SCAN+rVV10 force constants by finite differences in the DFT code, 20 runs (57 to 198 atoms): 288 to 4,498 s each on 16 vCPUs (AMD EPYC, Intel Xeon).", "ωB97M-V single point, with a search for lower electronic states (129 atoms): 60 s on one H100.", "HSE06-D3(BJ) single point, with a search for lower electronic states (129 atoms): 418 s on 16 vCPUs (AMD EPYC).", "ωB97M-V single point, with a search for lower electronic states (129 atoms): 3,351 s on 16 vCPUs (Intel Xeon).", "rev-vdW-DF2 single points on 7 structures in the DFT code, with a search for lower electronic states (186 atoms): 959 s on 16 vCPUs (AMD EPYC).", "optB88-vdW single points on 7 structures in the DFT code, with a search for lower electronic states (186 atoms): 788 s on 16 vCPUs (Intel Xeon).", "HSE06-D3(BJ) single points on 7 structures in the DFT code, with a search for lower electronic states (186 atoms): 4,755 s on 16 vCPUs (AMD EPYC).", "ωB97M-V single points on 7 structures in the DFT code, with a search for lower electronic states (186 atoms): 30,498 s on 16 vCPUs (Intel Xeon)."]}